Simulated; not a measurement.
{"formula": "YCoF5", "space_group": "C2/c", "property": "effective masses", "method": {"name": "r²SCAN+U without spin–orbit coupling or phonons, as the bare bands' conductivity masses, averaged over each edge's carriers at 300 K", "program": "The DFT code and BoltzTraP2 26.3.1"}, "notes": ["A carrier's mass is the harmonic mean over directions.", "The distance to the next band is the least at one k-point, among the states within 0.1 eV of the edge.", "The moments are held in their order, which a real crystal may have lost at 300 K. Another order, even of nearly the same energy, can halve or double a heavy mass.", "Values are capped at 50 mₑ. A heavier mass is only rough, and the interpolation's noise can make it far too light.", "These masses can depend strongly on the U, and with the same U two codes differed by a quarter in one of our tests. Real carriers in such a crystal may hop as small polarons, which are left out.", "Coordinates of k are in the reciprocal axes of the conventional cell.", "The remaining notes are on the crystal's structure and ground state.", "In our tests on five chlorides and bromides, the gap in r²SCAN with a U was up to 1.5 eV too narrow. We have tested no fluoride, whose gap may be several eV too narrow.", "r²SCAN+U can choose the wrong magnetic order, or give one to a crystal that really has none."], "caution": "Some of these results are doubtful; see the notes after them.", "values": {"electron_mass_mₑ": "over 50", "electron_masses_by_direction_mₑ": {"along a": 43, "along b": "over 50", "normal to the ab plane": "over 50"}, "electron_density_of_states_mass_mₑ": 25, "effective_density_of_conduction_states_at_300_K_per_cm3": 3.1e+21, "conduction_bottom_at": "zone-boundary point k = (0.5, 0.5, −0.5)", "distance_to_the_next_conduction_band_of_its_spin_eV": 0.99, "hole_mass_mₑ": 42, "hole_masses_by_direction_mₑ": {"at 3° from a": 23, "along b": 41, "at 3° from the normal to the ab plane": "over 50"}, "hole_density_of_states_mass_mₑ": 21, "effective_density_of_valence_states_at_300_K_per_cm3": 2.4e+21, "valence_top_at": "zone-boundary point k = (1, 0, 0)", "distance_to_the_next_valence_band_of_its_spin_eV": 0.19}, "structure": {"cell": {"a": 8.975, "b": 6.667, "c": 7.509, "beta": 114.11}, "sites": [["Y", "4e", 0, 0.4467, 0.25], ["Co", "4a", 0, 0, 0], ["F", "4e", 0, 0.1119, 0.25], ["F", "8f", 0.0101, 0.3136, 0.9653], ["F", "8f", 0.2403, 0.0274, 0.6264]], "relaxed_in": "r²SCAN+U (U = 2.3 eV on Co)", "starting_structure": "a calculated one from the Alexandria database"}, "ground_state": {"method": "r²SCAN+U", "program": "dft", "energy_above_hull_meV_per_atom": 67, "magnetic_order": "antiferromagnetic"}, "notes_on_the_results": {"notes": ["Electrons, whose edge lies at the zone-boundary point k = (0.5, 0.5, −0.5): 42.6 mₑ along a, 61 along b and 3100 normal to the ab plane, with a harmonic mean of 74. Their density-of-states mass, with all bands and valleys, is 24.6 mₑ. At the edge's own wavevector, the next band of its spin lies 1.18 eV higher. Among the states within 0.1 eV of the edge, that vertical distance falls to about 0.99 eV.", "Holes, whose edge lies at the zone-boundary point k = (1, 0, 0): 23.3 mₑ at 3° from a, 41.0 along b and 250 at 3° from the normal to the ab plane, with a harmonic mean of 42.1. Their density-of-states mass, with all bands and valleys, is 20.7 mₑ. At the edge's own wavevector, the next band of its spin lies 0.27 eV lower. Among the states within 0.1 eV of the edge, that vertical distance falls to about 0.19 eV."], "on_the_method": {"known_error": "We have no test on magnets or on bands as narrow as its electrons' and holes', whose masses depend strongly on the functional and the U, and whose real carriers often hop as small polarons."}}, "run_times": {"this_property": ["r²SCAN+U single point with band energies, 4 runs (14 atoms, 192 k-points, spin-polarised): from 22 s (bands at 40 k-points) to 43 s (bands at 320 k-points) on 16 vCPUs (AMD EPYC), summing to 2.2 min.", "BoltzTraP2, band interpolation and Boltzmann transport (14 atoms, 6 bands, 121 irreducible k-points): 6 s on 4 vCPUs (Intel Xeon).", "Together these used 35 vCPU-minutes."]}}